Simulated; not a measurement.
{"formula": "Mg2MnAu9", "space_group": "P4/mmm", "property": "orbital make-up of the electronic states", "method": {"name": "r²SCAN, with Löwdin's projections of the states", "program": "our DFT code", "known_error": "In our tests on 61 crystals, our DFT code and VASP agreed within 0.05 eV on a centre and 1 point on a share nine times in ten, but another choice of orbitals often changes a share by 10 to 60% of itself, and typically moves a centre by 0.1 eV, or by 0.3 for an early metal's d and 0.7 for a metal's p."}, "notes": ["Our DFT code projects the states on free atoms' orbitals, made orthogonal by Löwdin's method, and our own script averages over energy, so counts and shares are approximate.", "A shell's centre is the mean energy of the middle 80% of its filled states, over all its element's atoms, and its marks are the means around their 10% and 90% points. Its count includes its share of the bonds, so a formally empty shell has one too.", "Energies are from the Fermi level, and states are counted down to −12 eV. A shell may have gaps between its marks, so its centre is a mean and needn't be a level. Weight in a distant band can pull a mark far out, and the centre too.", "Densities of states are of both spins, and are converged to about 5%, except beside narrow peaks and in dips. Those at the Fermi level are averaged over about 0.1 eV, so beside a steep edge they take in its tail.", "These states are calculated without spin–orbit coupling, which would split Au 5d.", "The remaining notes are on the crystal's structure and ground state.", "r²SCAN can give a metal moments that are too large, or that the real one lacks, and can choose the wrong order."], "caution": "Some of these results are doubtful; see the notes after them.", "structure": {"cell": {"a": 4.099, "c": 12.319}, "sites": [["Mg", "2g", 0, 0, 0.333], ["Mn", "1a", 0, 0, 0], ["Au", "1c", 0.5, 0.5, 0], ["Au", "2e", 0, 0.5, 0.5], ["Au", "2h", 0.5, 0.5, 0.3325], ["Au", "4i", 0, 0.5, 0.1651]], "relaxed_in": "r²SCAN", "starting_structure": "a calculated one from the Alexandria database"}, "values": {"filled_shells": {"Mn 3d": {"electrons_per_atom": 5.4, "centre_eV": -3.82, "lower_mark_eV": -5.8, "upper_mark_eV": -2.4}, "Au 5d": {"electrons_per_atom": 9.8, "centre_eV": -4.81, "lower_mark_eV": -6.6, "upper_mark_eV": -2.9}}, "states_at_the_fermi_level_per_eV_per_atom": 0.31, "mean_states_per_eV_per_atom_in_ranges_from_the_fermi_level": {"−1.5 to 0 eV": 0.26, "−0.3 to 0 eV": 0.33, "0 to 0.3 eV": 0.32, "0 to 1.5 eV": 0.36}, "shares_at_the_fermi_level_percent": {"Au 5d": 22, "Mn 3d": 8, "the rest": 70}, "states_at_the_fermi_level_per_eV_per_atom_of_its_element": {"Mn 3d": 0.3, "Au 5d": 0.092}}, "ground_state": {"method": "r²SCAN", "program": "our DFT code", "energy_above_hull_meV_per_atom": 30, "magnetic_order": "antiferromagnetic"}, "notes_on_the_results": {"notes": ["Within 1.5 eV of the Fermi level the density of states, per eV and atom and averaged over about 0.1 eV, is highest (0.45) at +1.45 eV. Within 1.5 eV of the Fermi level it is lowest (0.13) at −1.10 eV.", "The rest of the states lies in shells that aren't named, such as most elements' outer s, or in no orbital, as between the atoms. At the Fermi level it is so large that the named shells are a poor description. Most metals' empty p shells aren't projected on, so their neighbours' counts and shares take in part of that weight."]}, "run_times": {"this_property": ["Our DFT code, r²SCAN single point with density of states (24 atoms, 135 k-points, 768-point k-mesh for the density of states, spin-polarised): 1.9 min on 16 vCPUs (AMD EPYC)."]}}